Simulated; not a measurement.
{"formula": "Ba2FeS3", "space_group": "Pnma", "property": "effective masses", "method": {"name": "r²SCAN+rVV10 without spin–orbit coupling or phonons, as the bare bands' conductivity masses, averaged over each edge's carriers at 300 K", "program": "The DFT code and BoltzTraP2 26.3.1"}, "notes": ["A carrier's mass is the harmonic mean over directions.", "The distance to the next band is the least at one k-point, among the states within 0.1 eV of the edge.", "The masses are averaged over magnetic domains.", "The moments are held in their order, which a real crystal may have lost at 300 K. Another order, even of nearly the same energy, can halve or double a heavy mass.", "The remaining notes are on the crystal's structure and ground state.", "r²SCAN's large moments can open a gap in a chalcogenide or pnictide of Fe, Co or Ni that is really a metal, as FeSe is, though a real gap may also be over twice as wide.", "r²SCAN+rVV10 can choose the wrong magnetic order, or give one to a crystal that really has none.", "r²SCAN puts the magnetic metals Cr, Fe and Co too low in energy beside many of their compounds, so this crystal's energy above the hull may be too high."], "caution": "Some of these results are doubtful; see the notes after them.", "values": {"electron_mass_mₑ": 23, "electron_masses_by_direction_mₑ": {"along b": 16, "along a": 21, "along c": 48}, "electron_density_of_states_mass_mₑ": 13, "effective_density_of_conduction_states_at_300_K_per_cm3": 1.1e+21, "distance_to_the_next_conduction_band_of_its_spin_eV": 0.0, "hole_mass_mₑ": 4.4, "hole_masses_by_direction_mₑ": {"along c": 3.3, "along b": 4.1, "along a": 8.0}, "hole_density_of_states_mass_mₑ": 3.6, "effective_density_of_valence_states_at_300_K_per_cm3": 1.7e+20, "distance_to_the_next_valence_band_of_its_spin_eV": 0.0}, "structure": {"cell": {"a": 8.638, "b": 4.284, "c": 17.022}, "sites": [["Ba", "4c", 0.0891, 0.25, 0.2093], ["Ba", "4c", 0.2505, 0.25, 0.9527], ["Fe", "4c", 0.1276, 0.25, 0.6338], ["S", "4c", 0.1726, 0.25, 0.7698], ["S", "4c", 0.3648, 0.25, 0.5688], ["S", "4c", 0.4868, 0.25, 0.1054]], "relaxed_in": "r²SCAN+rVV10", "starting_structure": "a calculated one from the Open Quantum Materials Database"}, "ground_state": {"method": "r²SCAN+rVV10", "program": "dft", "energy_above_hull_meV_per_atom": 21, "magnetic_order": "antiferromagnetic"}, "notes_on_the_results": {"notes": ["Two bands of one spin meet at the conduction bottom, to within 5 meV.", "HSE06 puts a band edge in another valley, so the masses may differ from these.", "The gap of these bands, 0.70 eV, is well under HSE06's, 2.45, but HSE06 can overstate the gaps of such compounds, so either may be the nearer.", "The magnetic cell is twice as large as the crystal's primitive cell. That folds the bands, so the next band can be the same one, brought from another wavevector.", "The remaining notes are on the crystal's structure and ground state.", "Another structure of this formula, one from the Materials Project in space group Pnma too but with its atoms arranged differently, lies 10 meV per atom below the crystal."], "on_the_method": {"known_error": "We have no test on magnets or on bands as narrow as its electrons' and holes', whose masses depend strongly on the functional, and whose real carriers often hop as small polarons."}}, "run_times": {"this_property": ["r²SCAN+rVV10 single point with band energies, 9 runs (48 atoms, 36 k-points, spin-polarised): from 68 s (bands at 20 k-points) to 11 min (bands at 160 k-points) on 16 vCPUs (Intel Xeon), summing to 59 min.", "BoltzTraP2, band interpolation and Boltzmann transport (48 atoms, 26 bands, 357 irreducible k-points): 10 s on 4 vCPUs (AMD EPYC).", "Together these used 16 vCPU-hours."]}}